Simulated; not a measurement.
{"formula": "Ca2PdCu3Ga4", "space_group": "P-4m2", "property": "orbital make-up of the electronic states", "method": {"name": "r²SCAN, with Löwdin's projections of the states", "program": "our DFT code", "known_error": "In our tests on 61 crystals, our DFT code and VASP agreed within 0.05 eV on a centre and 1 point on a share nine times in ten, but another choice of orbitals often changes a share by 10 to 60% of itself, and typically moves a centre by 0.1 eV, or by 0.3 for an early metal's d and 0.7 for a metal's p."}, "notes": ["Our DFT code projects the states on free atoms' orbitals, made orthogonal by Löwdin's method, and our own script averages over energy, so counts and shares are approximate.", "A shell's centre is the mean energy of the middle 80% of its filled states, over all its element's atoms, and its marks are the means around their 10% and 90% points. Its count includes its share of the bonds, so a formally empty shell has one too.", "Energies are from the Fermi level, and states are counted down to −12 eV, or −17 for Ga 4s and Ga 4p. A shell may have gaps between its marks, so its centre is a mean and needn't be a level. Weight in a distant band can pull a mark far out, and the centre too.", "Densities of states are of both spins, and are converged to about 5%, except beside narrow peaks and in dips. Those at the Fermi level are averaged over about 0.1 eV, so beside a steep edge they take in its tail.", "The rest of the states lies in shells that aren't named, such as most elements' outer s, or in no orbital, as between the atoms. Most metals' empty p shells aren't projected on, so their neighbours' counts and shares take in part of that weight.", "The empty d shell of Ca is projected on for the shares, and not for the counts.", "The d shell of Ca is wide enough to take in part of the neighbours' states, so its weight at the Fermi level can be too high."], "values": {"filled_shells": {"Pd 4d": {"electrons_per_atom": 9.3, "centre_eV": -3.5, "lower_mark_eV": -4.9, "upper_mark_eV": -2.1}, "Cu 3d": {"electrons_per_atom": 9.7, "centre_eV": -3.33, "lower_mark_eV": -4.1, "upper_mark_eV": -2.6}, "Ga 4s": {"electrons_per_atom": 1.4, "centre_eV": -6.38, "lower_mark_eV": -8.8, "upper_mark_eV": -1.7}, "Ga 4p": {"electrons_per_atom": 2.6, "centre_eV": -2.69, "lower_mark_eV": -6.3, "upper_mark_eV": -0.4}}, "states_at_the_fermi_level_per_eV_per_atom": 0.42, "mean_states_per_eV_per_atom_in_ranges_from_the_fermi_level": {"−1.5 to 0 eV": 0.43, "−0.3 to 0 eV": 0.44, "0 to 0.3 eV": 0.41, "0 to 1.5 eV": 0.37}, "shares_at_the_fermi_level_percent": {"Ga 4p": 52, "Ca 3d": 20, "Cu 3d": 8, "Pd 4d": 6, "Ga 4s": 4, "the rest": 10}, "states_at_the_fermi_level_per_eV_per_atom_of_its_element": {"Ca 3d": 0.42, "Pd 4d": 0.25, "Cu 3d": 0.11, "Ga 4s": 0.045, "Ga 4p": 0.56}}, "structure": {"cell": {"a": 4.12, "c": 10.426}, "sites": [["Ca", "2g", 0, 0.5, 0.2546], ["Pd", "1a", 0, 0, 0], ["Cu", "1b", 0.5, 0.5, 0], ["Cu", "2g", 0, 0.5, 0.6336], ["Ga", "1c", 0.5, 0.5, 0.5], ["Ga", "1d", 0, 0, 0.5], ["Ga", "2g", 0, 0.5, 0.8672]], "relaxed_in": "r²SCAN", "starting_structure": "a calculated one from the Alexandria database"}, "ground_state": {"method": "r²SCAN", "program": "our DFT code", "energy_above_hull_meV_per_atom": 25, "magnetic_order": "none"}, "notes_on_the_results": {"notes": ["Within 1.5 eV of the Fermi level the density of states, per eV and atom and averaged over about 0.1 eV, is highest (0.49) at −0.70 eV. Within 1.5 eV of the Fermi level it is lowest (0.28) at +1.40 eV."]}, "run_times": {"this_property": ["Our DFT code, r²SCAN single point with density of states, 2 runs (10 atoms, 324 k-points, 1,792-point k-mesh for the density of states): 28 to 36 s each on 16 vCPUs (AMD EPYC).", "Of these, the runs added for the analysis of the shells (methods run: r²SCAN) used 9.6 vCPU-minutes.", "Of these, the runs added for the analysis of the Fermi level (methods run: r²SCAN) used 7.5 vCPU-minutes.", "A calculation may also rest on runs that weren't added for it."]}}